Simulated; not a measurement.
{"formula": "TiMnPt2", "space_group": "P4/mmm", "property": "plasma frequency and Fermi velocity", "method": {"name": "r²SCAN", "program": "The DFT code and BoltzTraP2 26.3.1", "known_error": "In our tests on 28 metals, its plasma frequencies missed the measured ones by 13% in the median and were mostly too high, most of all in the magnets Fe and FeSn, at 1.7 and 2.6 times the measured."}, "notes": ["BoltzTraP2 interpolated the bands from 320 irreducible k-points. The sums over the Fermi surface are at 300 K, without spin–orbit coupling. The plasma frequency is Drude's, unscreened. All electrons are taken to have one mean free path λ, which isn't calculated. Correlations that make electrons heavier are left out.", "These are the figures of the magnetic order that is given, and can change much with that order.", "The remaining notes are on the crystal's structure and ground state.", "r²SCAN can give a metal moments that are too large, or that the real one lacks, and can choose the wrong order."], "values": {"plasma_frequency_eV": 4.08, "rms_fermi_velocity_1e5_m_per_s": 3.48, "resistivity_times_mean_free_path_1e-16_ohm_m2": 13.2, "lowest_plasma_frequency_eV": 3.75, "highest_plasma_frequency_eV": 4.67, "resistivity_times_mean_free_path_along_best_axis_1e-16_ohm_m2": 11.5, "resistivity_times_mean_free_path_along_worst_axis_1e-16_ohm_m2": 14.2, "spin_polarisation_of_current_percent": -57}, "structure": {"cell": {"a": 3.949, "c": 3.798}, "sites": [["Ti", "1a", 0, 0, 0], ["Mn", "1c", 0.5, 0.5, 0], ["Pt", "2e", 0, 0.5, 0.5]], "relaxed_in": "r²SCAN", "starting_structure": "a calculated one from the Open Quantum Materials Database"}, "ground_state": {"method": "r²SCAN", "program": "dft", "energy_above_hull_meV_per_atom": 18, "magnetic_order": "ferrimagnetic"}, "notes_on_the_results": {"notes": ["The plasma frequency is 3.75 eV in the ab plane and 4.67 along c, with a root mean square of 4.08.", "The resistivity times λ is 14.2 × 10⁻¹⁶ Ω m² in the ab plane and 11.5 along c, with a harmonic mean of 13.2.", "The mean plasma frequency is 1.89 eV for the majority spin and 3.61 eV for the minority spin, which add in squares. In these sums the two spins have 0.02 and 0.75 states per eV and atom, with root-mean-square velocities of 9.02 and 3.13 × 10⁵ m/s. With one relaxation time, the current's spin polarisation is 57%, in favour of the minority spin."]}, "run_times": {"this_property": ["r²SCAN single point with band energies, 3 runs (4 atoms, 3,528 k-points, spin-polarised): from 20 s (bands at 320 k-points) to 27 s (bands at 128 k-points) on 16 vCPUs, summing to 67 s.", "BoltzTraP2, band interpolation and Boltzmann transport, 2 runs (4 atoms, 10 bands): 25 s (320 irreducible k-points) and 27 s (128 irreducible k-points) on 4 vCPUs (AMD EPYC).", "Together these used 21 vCPU-minutes."]}}